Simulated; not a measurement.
{"formula": "KLiMnBr6", "space_group": "P312", "property": "Bader charges", "method": {"name": "r²SCAN+U+rVV10 (U = 1.7 eV on Mn), with Bader's analysis of the density", "program": "our DFT code", "known_error": "In our tests on over 100 crystals, our DFT code's and VASP's mean charges of an element differed by 0.01 e in the median, and by about 0.3 e at most, in perchlorates, where our DFT code's match a calculation with all the electrons."}, "notes": ["A Bader charge is not an oxidation state: in a salt it's usually smaller, and in an alloy it also counts how the atoms share the space.", "Our own script averages the atoms' charges, and gives any maximum of the density on a bond between two like atoms of a non-metal or metalloid to those atoms.", "The remaining notes are on the crystal's structure and ground state.", "In our tests on five chlorides and bromides, the gap in r²SCAN with a U was up to 1.5 eV too narrow.", "r²SCAN+U+rVV10 can choose the wrong magnetic order, or give one to a crystal that really has none."], "caution": "The crystal's structure or ground state is in some doubt; see the notes after the results.", "values": {"mean_charges_e": {"K": 0.86, "Li": 0.9, "Mn": 1.46, "Br": -0.54}, "mean_basin_volumes_Å3": {"K": 22.1, "Li": 3.6, "Mn": 9.8, "Br": 38.2}}, "structure": {"cell": {"a": 6.671, "c": 7.034}, "sites": [["K", "1a", 0, 0, 0], ["Li", "1d", "1/3", "2/3", 0.5], ["Mn", "1f", "2/3", "1/3", 0.5], ["Br", "6l", 0.3785, 0.0194, 0.7063]], "relaxed_in": "r²SCAN+U+rVV10 (U = 1.7 eV on Mn)", "starting_structure": "a calculated one from the Alexandria database"}, "ground_state": {"method": "r²SCAN+U+rVV10", "program": "our DFT code", "energy_above_hull_meV_per_atom": 121, "magnetic_order": "ferromagnetic", "kind_of_order_is_decided_in_this_method": false}, "notes_on_the_results": {"notes": ["The basins leave out 2% of the cell, where the density is under 0.001 electrons per bohr³.", "The remaining notes are on the crystal's structure and ground state.", "The magnetic order is undecided, since the lowest states are too close to rank with confidence.", "The gap depends on the order: in r²SCAN+U+rVV10 and on the same k-points, another state, with opposed spins and no net moment, has a gap that is 0.07 eV wider."]}, "run_times": {"this_property": ["Our DFT code, r²SCAN+U+rVV10 single point with Bader charges (9 atoms, 150 k-points, spin-polarised): 70 s on 4 vCPUs (Intel Xeon)."]}}